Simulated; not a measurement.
{"formula": "Y2Ir3PtGe4", "space_group": "P-4m2", "property": "optical response and colour of a metal", "method": {"name": "r²SCAN", "program": "dft", "known_error": "In our tests on 21 metals, its reflectance near 633 nm missed the measured one by 4 percentage points in the median, but by 19 to 28 in copper, TiN and AuAl₂, and in an earlier test by 38 in VN."}, "notes": ["The spectrum is that of independent particles, without local fields or spin–orbit coupling. The free electrons' damping isn't calculated, but taken as 0.1 eV. The transitions between bands are smeared by 0.1 eV, and their lifetimes, which would smooth peaks and dips, are left out.", "A reflectance is a flat surface's at normal incidence, and the colour is that of its mirror reflection in daylight. They and ε are means over polarisations. The film is free-standing and has that mean ε, and the sunlight is AM1.5G. The sphere is far smaller than the wavelength, and a value for a range is a mean over photon energy.", "The lowest plasmon is taken as the first energy at which ε₁ rises through zero with an ε₂ under 2, or under 5 if that zero is sharp. The strongest peak of energy loss can lie far higher. Over 8 eV ε₁ often grazes zero, so the plasmon can be many eV wide, and another zero could have counted. Its energy hasn't been tested against measurement."], "structure": {"cell": {"a": 4.169, "c": 10.26}, "sites": [["Y", "2g", 0, 0.5, 0.2579], ["Ir", "1a", 0, 0, 0], ["Ir", "2g", 0, 0.5, 0.6291], ["Pt", "1b", 0.5, 0.5, 0], ["Ge", "1c", 0.5, 0.5, 0.5], ["Ge", "1d", 0, 0, 0.5], ["Ge", "2g", 0, 0.5, 0.8619]], "relaxed_in": "r²SCAN", "starting_structure": "a calculated one from the Alexandria database"}, "values": {"unscreened_plasma_energy_of_free_electrons_eV": 3.93, "least_unscreened_plasma_energy_over_polarisations_eV": 2.1, "polarisation_of_plasmon_and_onset": "across c", "lowest_plasmon_eV": 18.89, "interband_onset_eV": null, "reflectance_percent": {"450 nm": 41, "550 nm": 46, "633 nm": 55, "650 nm": 57}, "permittivity_at_633_nm": {"ε1": -4.2, "ε2": 14}, "interband_ε2": {"0.5 eV": 44, "0.75 eV": 46, "1 eV": 41, "1.25 eV": 33, "1.5 eV": 23, "2 eV": 13, "3 eV": 9.1, "5 eV": 8.0}, "plasmonic_quality_−ε1/ε2_at_633_nm": 0.3, "colour_CIELAB": {"L*": 74, "a*": 4, "b*": 7, "C*": 8}, "sunlight_absorbed_by_an_opaque_piece_percent": 43, "daylight_through_a_10_nm_film_percent": 35, "width_of_hyperbolic_range_eV": 0.0, "absorption_of_a_small_sphere_in_water_um2_per_um3": {"400 to 700 nm": 20, "700 to 1350 nm": 5.5}, "mean_interband_ε2_from_800_to_2500_nm": 38}, "ground_state": {"method": "r²SCAN", "program": "dft", "energy_above_hull_meV_per_atom": 34, "magnetic_order": "none"}, "notes_on_the_results": {"notes": ["The free electrons' plasma energy is 3.93 eV (4.6 across c and 2.1 along c). The plasmon is given for light polarised across c, where the crystal conducts best. That polarisation's ε₁ first rises through zero at 2.15 eV, but with an ε₂ of 12 that is too damped to count as a plasmon. The lowest zero that is sharp, or has little loss, is the plasmon at 18.89 eV.", "Up to 8 eV, the mean ε₂ of the transitions between bands has a local peak of 46 at 0.8 eV. For light polarised across c, the ε₂ of the transitions between bands is already over 1 at 0.3 eV, the lowest energy that is looked at, so no onset is given. A clear window, in which it stays under 1 just above the plasmon, is looked for only where the plasmon lies under 5 eV.", "At 633 nm, by axis, ε is −2.1 + 14i across c and −8.5 + 14i along c. Depending on the polarisation, it reflects 51% across c and 63% along c, a contrast of 12 points.", "The absorption of a small sphere of it in water has no strong, clear peak between 0.5 and 5 eV, but rises to 49 μm² per μm³ by 5 eV. The sphere's plasmon needs ε₁ near −3.5 and a small ε₂.", "From 6.72 eV to 7.69 eV, ε₁ is negative for one polarisation and positive for another, and that is the widest of several such stretches. But to count as hyperbolic it has to be larger in size than ε₂ in both, and no such range is 0.05 eV wide. Within that stretch it comes nearest at 7.08 eV, where ε is 0.86 + 8.6i across c and −0.79 + 7.5i along c."]}, "run_times": {"this_property": ["r²SCAN single point with independent-particle optics (10 atoms, 384 k-points, 192-point k-mesh for the optics, 159 bands, k·p interpolation between the k-points): 91 s on 4 vCPUs (AMD EPYC)."]}}